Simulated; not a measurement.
{"formula": "Sr8PtGa2", "space_group": "C2/m", "property": "plasma frequency and Fermi velocity", "method": {"name": "r²SCAN+rVV10", "program": "The DFT code and BoltzTraP2 26.3.1", "known_error": "In our tests on 28 metals, its plasma frequencies missed the measured ones by 13% in the median and were mostly too high, most of all in the magnets Fe and FeSn, at 1.7 and 2.6 times the measured."}, "notes": ["BoltzTraP2 interpolated the bands from 2507 irreducible k-points. The sums over the Fermi surface are at 300 K, without spin–orbit coupling. The plasma frequency is Drude's, unscreened. All electrons are taken to have one mean free path λ, which isn't calculated. Correlations that make electrons heavier are left out.", "These are the figures of the magnetic order that is given, and can change much with that order.", "The remaining notes are on the crystal's structure and ground state.", "r²SCAN+rVV10 can give a metal moments that are too large, or that the real one lacks, and can choose the wrong order."], "caution": "The crystal's structure or ground state is in some doubt; see the notes after the results.", "structure": {"cell": {"a": 24.832, "b": 4.322, "c": 8.584, "beta": 90.24}, "sites": [["Sr", "4i", 0.1195, 0, 0.5099], ["Sr", "4i", 0.1198, 0, -0.0065], ["Sr", "4i", 0.2556, 0, 0.2512], ["Sr", "4i", 0.4894, 0, 0.7617], ["Pt", "2a", 0, 0, 0], ["Ga", "4i", 0.3434, 0, 0.7452]], "relaxed_in": "r²SCAN+rVV10", "starting_structure": "a calculated one from the Alexandria database"}, "values": {"plasma_frequency_eV": 2.02, "rms_fermi_velocity_1e5_m_per_s": 3.6, "resistivity_times_mean_free_path_1e-16_ohm_m2": 48.1, "lowest_plasma_frequency_eV": 1.66, "highest_plasma_frequency_eV": 2.5, "resistivity_times_mean_free_path_along_best_axis_1e-16_ohm_m2": 33.3, "resistivity_times_mean_free_path_along_worst_axis_1e-16_ohm_m2": 66.2, "spin_polarisation_of_current_percent": -16}, "ground_state": {"method": "r²SCAN+rVV10", "program": "dft", "energy_above_hull_meV_per_atom": 66, "magnetic_order": "ferromagnetic", "kind_of_order_is_decided_in_this_method": false}, "notes_on_the_results": {"notes": ["The plasma frequency is 2.50 eV along b, 1.82 at 14° from [10−1] and 1.66 at 34° from the normal to the ab plane, with a root mean square of 2.02.", "The resistivity times λ is 33.3 × 10⁻¹⁶ Ω m² along b, 58.0 at 20° from [10−1] and 66.2 at 32° from [101], with a harmonic mean of 48.1.", "The mean plasma frequency is 1.31 eV for the majority spin and 1.54 eV for the minority spin, which add in squares. In these sums the two spins have 0.29 and 0.21 states per eV and atom, with root-mean-square velocities of 3.07 and 4.21 × 10⁵ m/s. With one relaxation time, the current's spin polarisation is 16%, in favour of the minority spin.", "The remaining notes are on the crystal's structure and ground state.", "The magnetic order is undecided, since the lowest states are too close to rank with confidence."]}, "run_times": {"this_property": ["r²SCAN+rVV10 single point with band energies, 11 runs (11 atoms, 225 k-points, spin-polarised): from 95 s (bands at 320 k-points) to 3.0 min (bands at 913 k-points) on 16 vCPUs (AMD EPYC), summing to 23 min.", "BoltzTraP2, band interpolation and Boltzmann transport, 5 runs (11 atoms): from 4 s (11 bands, 64 irreducible k-points) to 34 s (15 bands, 2,507 irreducible k-points) on 4 vCPUs (AMD EPYC), summing to 58 s.", "Together these used 6.1 vCPU-hours."]}}